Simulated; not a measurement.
{"step": "MoO2I2* → MoO2I* + I*", "face": "Mo₅Si₃(110)", "about": "Part of a network of reactions for the thermal atomic layer deposition of Mo5Si3 on itself. The slab was cut from the crystal at rev-vdW-DF2's lattice (a = 9.661, c = 4.905 Å), and is 6.8 Å thick, with its lowest 39% of atoms held and Si outermost. In rev-vdW-DF2 it had the lowest surface energy of 18 endings of 3 low-index faces that aren't polar, each in its smallest cell, at chemical potentials midway between those of the film's equilibria with its two neighbouring solids. In rev-vdW-DF2's tests of this slab with Cl, CO and an adatom, a finer k-mesh than the energies' moved an energy of adsorption by up to 0.01 eV (0.7%), a wider cell (where the site was the same) by 0.010 eV (0.5%), and more held layers by 0.11 eV (5.8%), where the percentages are of those energies' mean size.", "method": "Plane-wave PAW DFT in our DFT code. rev-vdW-DF2 made the structures and vibrations, from starts that learned potentials proposed, and r²SCAN+rVV10, optB88-vdW and RPBE are single points on those structures. optB88-vdW is close kin to rev-vdW-DF2, so their agreement shows little, and RPBE has no dispersion, so it binds large fragments too weakly. A star marks what is adsorbed. Each fragment is alone in its cell on a clean face, where a film that grows is crowded and rough. Energies are electronic, with no zero-point energy unless they say so. The slab is Mo30Si24, with its lowest 21 atoms held, in a cell of 1.01 nm² by 25 Å, with a dipole correction. Its k-mesh is 2×2 shifted for structures and 3×3 for energies, which are extrapolated from a Gaussian smearing of 0.2 eV. Each energy had a search for lower electronic states. rev-vdW-DF2's also tested for a magnet, and the other methods have spin only where it found one. Wavenumbers are with the slab held still, so by the reduced mass the stretch of a bond to one of its atoms is too low, by up to about half where that atom is much the lighter. Reactants and products are each at their lowest found, and apart, from runs that aren't among those timed here. For a metal complex that any cycle doses, a whole silane, H2, O2, O3 and N2O, that is only among the forms in which it lands from the gas. Free molecules and solids were relaxed in rev-vdW-DF2 too, in cells and meshes of their own, and each method has one cutoff for them and the slab. Atoms count as bonded within 1.22 times the sum of their covalent radii plus 0.1 Å, and hollows of different stacking aren't told apart.", "search": "The learned potential PET-MAD began 18 scans and 40 guesses with the bonds half made, and refined the lowest, which it also tried at 24 other places. Another learned potential climbed from 32 copies of the lowest tops. DFT tried 2 of the lowest paths, and a lower one may exist. Moves between sites and conformers are taken to be faster than the step. One calculator jumped between all these structures, which is the likely cause of any warning on its trajectory's energy.", "known_errors": ["Against 15 barriers of small molecules on Ru, Rh, Ir and NiAl, derived from measurements (three are those of functionals that match molecular beams, one of them RPBE), the mean absolute error was 0.41 eV (46% of the mean size) in rev-vdW-DF2, 0.50 (55%) in r²SCAN+rVV10, 0.35 (39%) in optB88-vdW and 0.16 (18%) in RPBE. On average rev-vdW-DF2 put the 7 from the gas 0.56 eV (77%) too low, the 5 splittings on the surface 0.29 eV (31%) too low and the 3 recombinations 0.28 eV (22%) too high. In rev-vdW-DF2, 29 differences between them of over 0.2 eV (0.87 on average) were 58% off, and 86% had the right sign. So rev-vdW-DF2 missed our pass mark (0.2 eV and 25%, with differences under 50% off and 85% right in sign). RPBE met it. Trends between faces are barely tested. No measured case had a halogen, a precursor or a large ligand, or was on Mo or a silicide.", "In all 26 whole reactions that were checked against tabulated enthalpies (of metal halides, carbonyls and RuO₄), all four methods put the way from the gaseous precursor to the film too far uphill, by a mean 1.6 to 1.9 eV a molecule (47% to 57% of the mean size). Their spread doesn't show this error, and how it's shared among the steps is unknown.", "A random 162 steps were searched again on PET-MAD alone, about three times as hard and from another seed. In rev-vdW-DF2 its top was over 0.1 eV lower (about 14% of a typical barrier) in 24, and that much higher in 11. Only 10 of the lower ones were converged saddles that lead to the products, and those were at most 0.5 eV lower.", "As a test of the program alone, VASP made r²SCAN+rVV10 single points on the same structures for 1099 steps of smaller fragments without spin. Its barriers differed from our DFT code's by a mean 0.004 eV (0.6% of their mean size), and by at most 0.03."], "outcome": "On the lowest proposed path DFT found no saddle, and its start relaxed straight to the products. The top is no stationary point: DFT relaxed it with its reacting coordinates held where PET-MAD's path was highest, and with springs on any other bond within the adsorbate that was about to part.", "top_above_the_reactants_eV": {"r²SCAN+rVV10": 0.17, "optB88-vdW": 0.22, "RPBE": 0.28}, "top_above_the_free_molecule_eV": {"r²SCAN+rVV10": -3.57, "optB88-vdW": -3.13, "RPBE": -1.22, "signs": "agree"}, "reaction_energy_eV": {"rev-vdW-DF2": -0.78, "r²SCAN+rVV10": -0.82, "optB88-vdW": -0.74, "RPBE": -0.66, "range": "0.16 eV, 21% of their mean size (0.08 eV without RPBE)", "signs": "agree"}, "rates": {"about": "By transition-state theory, at kT/h over the highest in free energy of the top and the two sides, with no tunnelling, diffusion or count of equivalent paths. Where two fragments meet, a constant is per site, and is to be multiplied by both coverages. The adsorbate's atoms vibrate harmonically on a rigid slab, with imaginary modes and those under 50 cm⁻¹ raised to that, which understates the entropy of what is loosely bound.", "°C": [200, 300, 400], "forward": {"rev-vdW-DF2_zero_point_change_to_the_top_eV": 0.0, "rev-vdW-DF2_prefactor_over_the_top_at_300_°C_per_s": "7.7e+11", "log10_rate_constant_per_s": {"rev-vdW-DF2": [9.8, 10.2, 10.4], "r²SCAN+rVV10": [10.1, 10.4, 10.6], "optB88-vdW": [9.5, 9.9, 10.2], "RPBE": [8.9, 9.4, 9.8], "range": [1.2, 1.0, 0.8], "range_without_RPBE": [0.6, 0.5, 0.4]}}, "backward": {"rev-vdW-DF2_zero_point_change_to_the_top_eV": 0.0, "rev-vdW-DF2_prefactor_over_the_top_at_300_°C_per_s": "2.0e+12", "log10_rate_constant_per_s": {"rev-vdW-DF2": [1.9, 3.7, 5.0], "r²SCAN+rVV10": [1.7, 3.6, 4.9], "optB88-vdW": [2.0, 3.8, 5.1], "RPBE": [2.3, 4.1, 5.3], "range": [0.6, 0.5, 0.4], "range_without_RPBE": [0.3, 0.2, 0.2]}}, "from_the_gas": {"about": "Of an ideal gas that is trapped at every collision, and then either leaves or takes this step, on 15 sites a nm².", "collisions_per_site_and_s_at_10_Pa": [4100.0, 3800.0, 3500.0], "log10_chance_per_collision": {"rev-vdW-DF2": [0.0, 0.0, 0.0], "r²SCAN+rVV10": [0.0, 0.0, 0.0], "optB88-vdW": [0.0, 0.0, 0.0], "RPBE": [0.0, 0.0, 0.0], "range": [0.0, 0.0, 0.0], "range_without_RPBE": [0.0, 0.0, 0.0]}}}, "in_rev-vdW-DF2": {"apart": {"MoO2I2*": "Mo to 3 Mo and 3 Si; I to 2 Mo; O to 1 Si; O to 2 Mo", "MoO2I*": "Mo to 3 Mo and 3 Si; I to 2 Mo; O to 2 Mo; O to 1 Si", "I*": "I to 2 Mo"}, "along_the_path": {"top": {"eV_against_the_top_on_the_structures_mesh": 0.0, "parting_Mo1–I3_Å": 4.09, "bonded": "Mo to 3 Mo and 3 Si; I to 2 Mo; I to 1 Si; O to 1 Si; O to 2 Mo"}, "after": {"eV_against_the_top_on_the_structures_mesh": -0.15, "parting_Mo1–I3_Å": 4.26, "bonded": "Mo to 3 Mo and 3 Si; I to 2 Mo; I to 1 Si; O to 1 Si; O to 2 Mo"}}, "at_the_top": {"bonds_to_the_slab_Å": {"Mo1–Si(s)": [2.41, 2.51, 2.61], "Mo1–Mo(s)": [2.67, 2.84, 3.1], "I2–Mo(s)": [2.82, 2.85], "I3–Si(s)": [2.6], "O4–Si(s)": [1.66], "O5–Mo(s)": [2.03, 2.11]}, "own_bonds_Å": {"Mo1–I2": 2.95, "Mo1–O4": 2.02, "Mo1–O5": 2.09}, "bader_charge_e": -2.28, "bader_charges_e": {"Mo1": 0.77, "I2": -0.27, "I3": -0.37, "O4": -1.35, "O5": -1.07}, "work_function_eV": {"clean": 4.92, "with_it": 4.98}, "d_band_centre_of_the_bonded_atoms_when_clean_eV": -0.34, "largest_move_of_a_slab_atom_Å": 0.37, "wavenumbers_cm-1": "13i 49 66 93 113 121 147 202 206 257 284 395 434 471 654", "structure_Å": "Mo1 0.00 0.00 0.62; I2 0.71 -2.71 1.54; I3 1.23 3.49 2.37; O4 1.75 0.26 1.60; O5 -2.08 0.13 0.48; Mo(s) 0.72 0.51 -1.91; Si(s) -0.82 -1.44 -1.13; Mo(s) -1.80 1.59 -0.89; Mo(s) 1.87 -1.94 -0.92; Si(s) 2.49 0.63 0.15; Si(s) 0.60 2.38 0.11; Mo(s) -0.02 -3.90 -0.94; Mo(s) -3.56 -0.49 -0.90"}}, "doubts": ["Some of these results are doubtful; see the notes after them."], "notes_on_the_results": {"doubts": ["On PET-MAD the molecule broke as it landed in 66 of 112 tries, so it probably also has a faster way to split than this one."]}, "run_times": ["a search for a fragment's poses with the learned potential PET-MAD (59 atoms): 1,009 s on 16 vCPUs (AMD EPYC).", "a search for a step's saddles with the learned potential PET-MAD (59 atoms): 889 s on 16 vCPUs (AMD EPYC).", "rev-vdW-DF2 search for a saddle and its ends in our DFT code, with the learned potential PET-MAD choosing the steps, 2 runs (59 atoms): 530 to 588 s each on 16 vCPUs (AMD EPYC, Intel Xeon).", "rev-vdW-DF2 relaxation of a slab in our DFT code (54 atoms): 20 s on 16 vCPUs (AMD EPYC).", "rev-vdW-DF2 single point on a slab in our DFT code, with a search for lower electronic states, 3 runs (54 to 59 atoms): 17 to 165 s each on 16 vCPUs (AMD EPYC, Intel Xeon).", "r²SCAN+rVV10 single point on a slab in our DFT code, with a search for lower electronic states, 2 runs (54 to 59 atoms): 51 to 154 s each on 16 vCPUs (AMD EPYC, Intel Xeon).", "optB88-vdW single point on a slab in our DFT code, with a search for lower electronic states, 2 runs (54 to 59 atoms): 41 to 46 s each on 16 vCPUs (Intel Xeon).", "RPBE single point on a slab in our DFT code, with a search for lower electronic states, 2 runs (54 to 59 atoms): 22 to 41 s each on 16 vCPUs (AMD EPYC, Intel Xeon).", "searches for saddles and their ends with a learned potential, and not DFT (59 atoms): 27 s on one shared H100.", "rev-vdW-DF2 force constants of an adsorbate by finite differences in our DFT code (59 atoms): 420 s on 16 vCPUs (AMD EPYC)."]}